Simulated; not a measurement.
{"formula": "Na2TiO2S", "space_group": "C2/c", "property": "effective masses", "method": {"name": "r²SCAN without spin–orbit coupling or phonons, as the bare bands' conductivity masses, averaged over each edge's carriers at 300 K", "program": "The DFT code and BoltzTraP2 26.3.1", "known_error": "In our tests against HSE06 with spin–orbit coupling, r²SCAN's mean masses were 8% off for the electrons of 12 semiconductors and 13% off for the holes of nine, which were mostly too light."}, "notes": ["A carrier's mass is the harmonic mean over directions.", "The distance to the next band is the least at one k-point, among the states within 0.1 eV of the edge.", "The remaining notes are on the crystal's structure and ground state.", "In a wide-gap oxide of Ti, V, Nb, Ta, Mo or W, the gap in r²SCAN is typically 0 to 15% below the measured edge of absorption, by our tests."], "structure": {"cell": {"a": 5.745, "b": 13.24, "c": 5.394, "beta": 92.52}, "sites": [["Na", "4e", 0, 0.0674, 0.25], ["Na", "4e", 0, 0.7526, 0.25], ["Ti", "4e", 0, 0.4563, 0.25], ["O", "8f", 0.2135, 0.4915, 0.9953], ["S", "4e", 0, 0.282, 0.25]], "relaxed_in": "r²SCAN", "starting_structure": "a calculated one, made by putting other elements into a structure from the Materials Project or the Crystallography Open Database and relaxing it with the learned potential PET-OMat"}, "values": {"electron_mass_mₑ": 2.9, "electron_masses_by_direction_mₑ": {"at 19° from the normal to the ab plane": 1.4, "at 19° from a": 5.8, "along b": 7.0}, "electron_density_of_states_mass_mₑ": 3.3, "effective_density_of_conduction_states_at_300_K_per_cm3": 1.5e+20, "conduction_bottom_at": "Γ", "distance_to_the_next_conduction_band_eV": 0.17, "hole_mass_mₑ": 1.9, "hole_masses_by_direction_mₑ": {"at 2° from [101]": 0.7, "along b": 7.4, "at 2° from [10−1]": 22}, "hole_density_of_states_mass_mₑ": 4.8, "effective_density_of_valence_states_at_300_K_per_cm3": 2.7e+20, "valence_top_at": "Γ", "distance_to_the_next_valence_band_eV": 0.11}, "ground_state": {"method": "r²SCAN", "program": "dft", "energy_above_hull_meV_per_atom": 25, "magnetic_order": "none"}, "run_times": {"this_property": ["r²SCAN single point with band energies, 5 runs (12 atoms, 48 k-points): from 11 s (bands at 84 k-points) to 17 s (bands at 266 k-points) on 16 vCPUs, summing to 70 s.", "BoltzTraP2, band interpolation and Boltzmann transport (12 atoms, 5 bands, 608 irreducible k-points): 9 s on 4 vCPUs (AMD EPYC).", "Together these used 19 vCPU-minutes."]}}